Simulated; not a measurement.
{"formula": "CeAg8Se6", "space_group": "R-3", "property": "electric field gradients and quadrupole couplings", "method": {"name": "r²SCAN", "program": "dft", "known_error": "In our tests on 74 crystals, 83 quadrupole couplings of various elements lay typically 10% from the measured ones, and within 25% four times in five, though small ones can be far off."}, "notes": ["The gradients are for atoms at rest. Vzz is the tensor's principal value of largest size. A site's number counts its element's sites in the structure's order.", "Spin–orbit coupling is left out, which can move the gradients at and beside Ce. In our tests it moved some heavy elements' by next to nothing, and Bi's in Bi₂Se₃ by over half.", "The remaining notes are on the crystal's structure and ground state.", "r²SCAN leaves the 4f electron of trivalent Ce at the Fermi level, which can make an insulator a metal. A partly filled 4f shell has several states in r²SCAN, and a calculation can end in one that is up to 0.1 eV per atom above the lowest.", "r²SCAN puts Cu's and Ag's filled d levels too high, so such a compound's gap is typically 0.6 to 1.1 eV too narrow, and can close."], "caution": "Some of these results are doubtful; see the notes after them.", "structure": {"cell": {"a": 7.529, "c": 21.398}, "sites": [["Ag", "6c", 0, 0, 0.4263], ["Ag", "18f", 0.033, 0.2559, 0.1418], ["Ce", "3a", 0, 0, 0], ["Se", "18f", 0.0075, 0.6523, 0.4038]], "relaxed_in": "r²SCAN", "starting_structure": "a calculated one from the Alexandria database"}, "values": {"sites": {"Ag1": {"Vzz_1e21_V_per_m2": 11.1, "asymmetry": 0.0, "Vzz_axis": "along c"}, "Ag2": {"Vzz_1e21_V_per_m2": 9.56, "asymmetry": 0.73, "Vzz_axis": "at 86° to its shortest bond (to Se)"}, "Ce": {"Vzz_1e21_V_per_m2": null}, "Se": {"Vzz_1e21_V_per_m2": 14.0, "asymmetry": 0.89}}}, "ground_state": {"method": "r²SCAN", "program": "dft", "energy_above_hull_meV_per_atom": 12, "magnetic_order": "none"}, "notes_on_the_results": {"notes": ["In 10²¹ V/m², Vzz comes out as +2.77 (asymmetry 0.00) at Ce. That isn't given as a value, since the f shell may be partly filled, and this calculation can't be relied on for which of its orbitals are filled.", "By Löwdin's projections, Ag1's d orbitals hold 9.88 electrons, and dxy + dx²−y² − (dxz + dyz)/2 − dz² is −0.01, with z along the axis of Vzz; Ag2's d orbitals hold 9.86 electrons, and dxy + dx²−y² − (dxz + dyz)/2 − dz² is −0.04, with z along the axis of Vzz. These counts move charge from anions to cations, so they compare only between sites with like neighbours, and to about 0.03 electron. A positive imbalance makes Vzz more positive, but uneven p orbitals, which aren't counted, often outweigh it.", "Where the asymmetry is near 1, Vzz's sign and axis say little.", "The remaining notes are on the crystal's structure and ground state.", "Its Ce comes out tetravalent, with no moment, which is doubtful in a compound without N, O, F or Cl: in our tests Ce was trivalent in all 30 such compounds that had a gap and a measured structure, though most of their formulas ask for that. So the real crystal, if it exists, may have moments on Ce, and then a narrower gap or none, whatever the method's usual error."]}, "run_times": {"this_property": ["r²SCAN single point with electric field gradients (15 atoms, 5×5×5 k-mesh): 85 s on 4 vCPUs (Intel Xeon).", "r²SCAN single point (15 atoms, 5×5×5 k-mesh): 80 s on 4 vCPUs (Intel Xeon).", "Together these used 11 vCPU-minutes."]}}